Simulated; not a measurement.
{"formula": "K2TlCeSe4", "space_group": "P2/m", "property": "band gap", "method": {"name": "HSE06, without phonons or spin–orbit coupling", "program": "dft", "known_error": "In our tests HSE06 left no gap in two magnets that are measured to have one of about 1 eV or more."}, "notes": ["The calculation keeps the crystal's symmetry, so it could miss a gap that needs orbitals or charges to order, or atoms to pair.", "The remaining notes are on the crystal's structure and ground state.", "r²SCAN leaves the 4f electron of trivalent Ce at the Fermi level, which can make an insulator a metal. A partly filled 4f shell has several states in r²SCAN, and a calculation can end in one that is up to 0.1 eV per atom above the lowest.", "r²SCAN+rVV10 can give a metal moments that are too large, or that the real one lacks, and can choose the wrong order."], "caution": "The crystal's structure or ground state is in some doubt; see the notes after the results.", "values": {"band_gap_eV": 0.0, "sizes_of_the_largest_moments_within_atomic_spheres_μB": {"Ce": 0.95}}, "structure": {"cell": {"a": 7.395, "b": 4.244, "c": 8.037, "beta": 108.67}, "sites": [["K", "1a", 0, 0, 0], ["K", "1e", 0.5, 0.5, 0], ["Tl", "1f", 0, 0.5, 0.5], ["Ce", "1g", 0.5, 0, 0.5], ["Se", "2m", 0.2328, 0, 0.7079], ["Se", "2n", 0.2685, 0.5, 0.2834]], "relaxed_in": "r²SCAN+rVV10", "starting_structure": "a calculated one from the Alexandria database"}, "ground_state": {"method": "r²SCAN+rVV10", "program": "dft", "energy_above_hull_meV_per_atom": 61, "band_gap_eV": 0.0, "band_gap_with_spin_orbit_eV": 0.0, "magnetic_order": "ferromagnetic", "kind_of_order_is_decided_in_this_method": false}, "notes_on_the_results": {"notes": ["It isn't counted as a half-metal in HSE06: the minority spin has a gap of 0.69 eV, but the Fermi level lies at or beyond its upper edge.", "The remaining notes are on the crystal's structure and ground state.", "The magnetic order is undecided, since the lowest states are too close to rank with confidence."]}, "run_times": {"this_property": ["HSE06 single point with band energies (8 atoms, 72 k-points, bands at 7 k-points, spin-polarised): 33 min on 16 vCPUs (Intel Xeon).", "PBEsol+U single point, 6 runs (8 atoms, 12 k-points, spin-polarised): 8 to 93 s each on 4 vCPUs (Intel Xeon), summing to 5.1 min.", "PBEsol+U search for the lowest filling of the orbitals (8 atoms, 12 k-points, spin-polarised, light settings): 21 s on 4 vCPUs (Intel Xeon).", "HSE06 single point with band energies, with its SCF unconverged, 2 runs (8 atoms, 72 k-points, bands at 7 k-points, spin-polarised): 99 s to 4.2 min each on 16 vCPUs (Intel Xeon).", "Together these used 11 vCPU-hours."]}}